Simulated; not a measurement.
{"formula": "C12H14AgN3O3S", "space_group": "Pc", "property": "effective masses", "method": {"name": "r²SCAN+rVV10 without spin–orbit coupling or phonons, as the bare bands' conductivity masses, averaged over each edge's carriers at 300 K", "program": "The DFT code and BoltzTraP2 26.3.1"}, "notes": ["A carrier's mass is the harmonic mean over directions.", "The distance to the next band is the least at one k-point, among the states within 0.1 eV of the edge.", "Values are capped at 50 mₑ. A heavier mass is only rough, and the interpolation's noise can make it far too light.", "Coordinates of k are in the reciprocal axes of the conventional cell.", "The remaining notes are on the crystal's structure and ground state.", "r²SCAN+rVV10 puts Cu's and Ag's filled d levels too high, so such a compound's gap is typically 0.6 to 1.1 eV too narrow, and can close."], "caution": "Some of these results are doubtful; see the notes after them.", "values": {"electron_mass_mₑ": 4.2, "electron_masses_by_direction_mₑ": {"at 10° from the normal to the bc plane": 1.8, "at 10° from c": 5.7, "along b": "over 50"}, "electron_mass_within_layers_mₑ": 2.8, "electron_density_of_states_mass_mₑ": 5.9, "effective_density_of_conduction_states_at_300_K_per_cm3": 3.6e+20, "conduction_bottom_at": "zone-boundary point k = (0.5, 0, 0)", "distance_to_the_next_conduction_band_eV": 0.07, "hole_mass_mₑ": 4.8, "hole_masses_by_direction_mₑ": {"at 5° from c": 2.1, "at 5° from the normal to the bc plane": 6.4, "along b": "over 50"}, "hole_mass_within_layers_mₑ": 3.2, "hole_density_of_states_mass_mₑ": 7.2, "effective_density_of_valence_states_at_300_K_per_cm3": 4.9e+20, "valence_top_at": "zone-boundary point k = (0.5, 0, 0)", "distance_to_the_next_valence_band_eV": 0.03}, "structure": {"cell": {"a": 8.451, "b": 7.373, "c": 12.483, "beta": 124.88}, "sites": [["Ag", "2a", -0.0013, 0.0388, 0.0011], ["C", "2a", 0.268, 0.3189, 0.6356], ["C", "2a", 0.3046, 0.1721, 0.9394], ["C", "2a", 0.346, 0.3579, 0.9612], ["C", "2a", 0.3846, 0.1547, 0.7037], ["C", "2a", 0.3957, 0.1531, 0.2375], ["C", "2a", 0.4572, 0.0472, 1.0005], ["C", "2a", 0.5351, 0.417, 0.0371], ["C", "2a", 0.5844, 0.1594, 0.7919], ["C", "2a", 0.596, 0.1488, 0.3241], ["C", "2a", 0.6463, 0.1076, 0.0771], ["C", "2a", 0.6865, 0.2928, 0.0938], ["C", "2a", 0.7122, 0.3141, 0.3899], ["O", "2a", 0.0462, 0.2627, 0.2922], ["O", "2a", 0.9177, 0.436, 0.7027], ["O", "2a", 0.9773, 0.3496, 0.0809], ["N", "2a", 0.1142, 0.1146, 0.8634], ["N", "2a", 0.2915, 0.0042, 0.1785], ["N", "2a", 0.6883, 0.0106, 0.8516], ["H", "2a", 0.0229, 0.2114, 0.7998], ["H", "2a", 0.0921, -0.0116, 0.8235], ["H", "2a", 0.1883, 0.3028, 0.5296], ["H", "2a", 0.2282, 0.4544, 0.9167], ["H", "2a", 0.1618, 0.3414, 0.6578], ["H", "2a", 0.3584, 0.4391, 0.6636], ["H", "2a", 0.3154, 0.2782, 0.2157], ["H", "2a", 0.425, 0.0969, 0.4856], ["H", "2a", 0.5675, 0.4393, 0.553], ["H", "2a", 0.6633, 0.286, 0.8165], ["H", "2a", 0.6202, 0.4328, 0.3638], ["H", "2a", 0.8137, 0.3383, 0.3636], ["H", "2a", 0.7636, 0.01, 0.1224], ["H", "2a", 0.7973, 0.2992, 0.4961], ["S", "2a", 0.9254, 0.373, 0.1742]], "relaxed_in": "r²SCAN+rVV10", "starting_structure": "a measured one from the Crystallography Open Database"}, "ground_state": {"method": "r²SCAN+rVV10", "program": "dft", "energy_above_hull_meV_per_atom": 204, "magnetic_order": "none"}, "notes_on_the_results": {"notes": ["Electrons, whose edge lies at the zone-boundary point k = (0.5, 0, 0): 1.84 mₑ at 10° from the normal to the bc plane, 5.72 at 10° from c and 1400 along b, with a harmonic mean of 4.17. Within the layers the mass runs from 1.84 mₑ at 10° from the normal to the bc plane to 5.72 at 10° from c, with a harmonic mean of 2.78. Their density-of-states mass, with all bands and valleys, is 5.94 mₑ. At the edge's own wavevector, the next band lies 0.26 eV higher. Among the states within 0.1 eV of the edge, that vertical distance falls to about 0.07 eV.", "Holes, whose edge lies at the zone-boundary point k = (0.5, 0, 0): 2.14 mₑ at 5° from c, 6.41 at 5° from the normal to the bc plane and 860 along b, with a harmonic mean of 4.81. Within the layers the mass runs from 2.14 mₑ at 5° from c to 6.41 at 5° from the normal to the bc plane, with a harmonic mean of 3.21. Their density-of-states mass, with all bands and valleys, is 7.24 mₑ. At the edge's own wavevector, the next band lies 0.26 eV lower. Among the states within 0.1 eV of the edge, that vertical distance falls to about 0.03 eV.", "The remaining notes are on the crystal's structure and ground state.", "Its volume ends 6% smaller than in the measured structure from which it began. The calculation leaves out thermal and zero-point expansion."], "on_the_method": {"known_error": "We have no test on bands as narrow as its electrons' and holes', whose masses depend strongly on the functional, and whose real carriers often hop as small polarons."}}, "run_times": {"this_property": ["r²SCAN+rVV10 single point with band energies, 7 runs (68 atoms, 18 k-points): from 9 s (bands at 1 k-point) to 2.5 min (bands at 320 k-points) on 16 vCPUs (AMD EPYC), summing to 9.3 min.", "BoltzTraP2, band interpolation and Boltzmann transport (68 atoms, 4 bands, 454 irreducible k-points): 9 s on 4 vCPUs (AMD EPYC).", "Together these used 2.5 vCPU-hours."]}}